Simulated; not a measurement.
{"formula": "Ni3Cu", "space_group": "Pm-3m", "property": "phonon-limited electrical resistivity", "method": {"name": "Harmonic phonons and their coupling to each spin's electrons by linear response in PBEsol, without spin–orbit coupling, and then the Boltzmann equation with the spins held in the ground state's order, whose result our own script scales to the converged plasma energies", "program": "dft", "known_error": "It leaves out magnons and disorder of the spins, and in our tests it gave 0.24 to 0.79 times the measured resistivities of seven magnets that are ordered at 300 K, and Fe's current a polarisation of 21%, against 77% measured in a film (arXiv:2412.20531)."}, "notes": ["The resistivity is the ordered model's. Scattering by disorder is left out, and can far outweigh the phonons', so the disordered alloy's may be many times higher.", "The mesh of phonons stands for a supercell 12 Å wide.", "The current is shared between the spins by Ziman's formula, as if only phonons scattered, and no collision flipped a spin.", "Magnons and disorder of the spins are left out. They add to the resistivity and mix the two spins' currents, the more so the nearer the ordering temperature is, which isn't calculated here.", "A magnet's phonons are interpolated plainly, with no correction from the mesh for the Fermi surface, which can put λ a fifth or more off.", "These numbers are for spins that are held in order, which can itself make directions differ. If the real crystal orders only below 300 K, or not at all, then at 300 K its current isn't polarised, and any disordered moments may scatter more than the phonons do.", "It's in PBEsol since the DFT code's linear response in r²SCAN doesn't take magnets.", "The remaining notes are on the crystal's structure and ground state.", "r²SCAN can give a metal moments that are too large, or that the real one lacks, and can choose the wrong order."], "caution": "Some of these results are doubtful; see the notes after them.", "values": {"resistivity_300K_microohm_cm": 2.3, "current_weighted_mean_free_path_300K_nm": 51, "currents_spin_polarisation_towards_the_majority_percent": 72, "carriers_by_spin": {"majority": {"plasma_energy_eV": 4.7, "states_at_fermi_level_per_eV_per_atom": 0.19, "electron_phonon_coupling_lambda": 0.058, "transport_electron_phonon_coupling": 0.059}, "minority": {"plasma_energy_eV": 3.6, "states_at_fermi_level_per_eV_per_atom": 0.78, "electron_phonon_coupling_lambda": 0.21, "transport_electron_phonon_coupling": 0.22}}}, "structure": {"cell": {"a": 3.497}, "sites": [["Ni", "3c", 0, 0.5, 0.5], ["Cu", "1a", 0, 0, 0]], "relaxed_in": "r²SCAN", "starting_structure": "an ordered model of a disordered alloy, made by putting other elements into a structure from the Materials Project or the Crystallography Open Database and relaxing it with the learned potential PET-OMat"}, "ground_state": {"method": "r²SCAN", "program": "dft", "energy_above_hull_meV_per_atom": 54, "magnetic_order": "ferromagnetic"}, "notes_on_the_results": {"notes": ["The values aren't for the structure given, but for the one to which it relaxes again in PBEsol, where its volume is 1.1% smaller. The moments within its atoms' spheres are 20% smaller than the ground state's, and its net moment is 1.42 μB per formula unit, against the ground state's 1.71.", "Any mean free path isn't scaled to the converged plasma energies, and its convergence wasn't checked. With an eighth of the points on the mesh for the Fermi surface, the resistivity differs by 1%. For any spin that carries much of the current, the full mesh's density of states is within 3% of the converged one. The phonons' own mesh wasn't refined.", "The remaining notes are on the crystal's structure and ground state.", "Another structure of this formula, one from Alexandria in space group R-3m, lies 28 meV per atom below the crystal."]}, "run_times": {"this_property": ["PBEsol single point (4 atoms, 256 k-points, spin-polarised): 5 s on 4 vCPUs (AMD EPYC).", "PBEsol relaxation, 2 runs (4 atoms, spin-polarised): 6 s (864 k-points, 5 steps) and 15 s (5,324 k-points, 4 steps) on 4 vCPUs (AMD EPYC).", "PBEsol DFPT electron–phonon coupling with its ground state and Boltzmann resistivity (4 atoms, 864 k-points, 32-point q-mesh, 16,384-point fine k- and q-mesh, spin-polarised): 12 min on 16 vCPUs (AMD EPYC).", "Together these used 3.2 vCPU-hours."]}}